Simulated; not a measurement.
{"formula": "CaFeTi2O6", "space_group": "P4_2/nmc", "property": "relaxed structure and formation energy", "method": {"name": "r²SCAN+U (U = 2.5 eV on Fe and 1.4 eV on Ti)", "program": "dft", "known_error": "On oxides and halides with a U in our tests, it missed measured formation enthalpies by 0.03 eV per atom and volumes by 1% on average. Its competing phases and elements may have used any of our builds. Put on one zero, their energies agreed within 0.13 meV per atom in nine of ten, but about one magnetic run in fifty ended in another state."}, "notes": ["The hull is built from a list of measured and predicted phases of these elements, in the same method. Most of those were relaxed by a learned potential and then loosely by DFT, which in a few left the potential's cell as it was.", "The energies of the metals with a U, and of O₂, F₂ and Cl₂, each have a shift that is fitted to measured formation enthalpies.", "A label such as Fe1 counts that element's sites, in the structure's order.", "The formation energy is relative to fcc Ca, Fe's fitted energy, Ti's fitted energy and O₂'s fitted energy.", "Our list of phases has no other structure of this formula, so none was compared.", "In our tests on oxides, the gap in r²SCAN with a U missed measured ones by 0.5 eV on average, and was about as often too wide as too narrow.", "r²SCAN+U can choose the wrong magnetic order, or give one to a crystal that really has none."], "caution": "Some of these results are doubtful; see the notes after them.", "structure": {"origin_choice": 2, "cell": {"a": 7.495, "c": 7.582}, "sites": [["Ca", "4d", 0.25, 0.25, 0.2227], ["Fe", "2a", 0.75, 0.25, 0.75], ["Fe", "2b", 0.75, 0.25, 0.25], ["Ti", "8e", 0, 0, 0], ["O", "8f", 0.0569, 0.9431, 0.25], ["O", "8g", 0.25, 0.0561, 0.9636], ["O", "8g", 0.25, 0.5418, 0.5726]], "relaxed_in": "r²SCAN+U (U = 2.5 eV on Fe and 1.4 eV on Ti)", "before_relaxation": {"source": "a calculated one from the Materials Project", "space_group": "P4_2/nmc", "origin_choice": 2, "cell": {"a": 7.574, "c": 7.626}, "sites": [["Ca", "4d", 0.25, 0.25, 0.2219], ["Fe", "2a", 0.75, 0.25, 0.75], ["Fe", "2b", 0.75, 0.25, 0.25], ["Ti", "8e", 0, 0, 0], ["O", "8f", 0.0566, 0.9434, 0.25], ["O", "8g", 0.25, 0.0553, 0.9632], ["O", "8g", 0.25, 0.5432, 0.5703]]}}, "values": {"formation_energy_eV_per_atom": -3.012, "energy_above_hull_meV_per_atom": 11, "band_gap_eV": 1.23, "gap_is_direct": false, "least_direct_gap_eV": 1.3, "density_g_per_cm3": 4.49, "volume_Å3_per_atom": 10.65, "magnetic_order": "ferromagnetic", "kind_of_order_is_decided_in_this_method": false, "net_moment_μB_per_formula_unit": 4.0, "dimensions_of_bonding": 3, "is_polar": false, "nearest_neighbours_Å": {"Ti–O": 1.94, "Fe–O": 2.05, "Ca–O": 2.33}, "neighbours": {"Ca": "10 O at 2.33 to 2.73 Å", "Fe1": "4 O at 2.05 Å [FeO₄ square]", "Fe2": "8 O (4 at 2.06 and 4 at 2.81 Å) [FeO₄ tetrahedron, angles 98 to 115°; 4 more O at 3.25 Å]", "Ti": "6 O (2 at 1.94, 2 at 1.98 and 2 at 1.99 Å) [TiO₆ octahedron]", "O1": "2 Ti at 1.99 Å, 1 Fe at 2.05 Å and 2 Ca at 2.73 Å", "O2": "2 Ti at 1.94 Å (150° apart), 2 Ca at 2.33 and 2.44 Å and 1 Fe at 2.81 Å", "O3": "2 Ti at 1.98 Å, 1 Fe at 2.06 Å and 1 Ca at 2.47 Å"}, "shortest_distances_of_other_pairs_Å": {"Ca–Ti": 3.14, "Fe–Ti": 3.26, "Ti–Ti": 3.75, "Ca–Fe": 3.75, "Ca–Ca": 3.79, "Fe–Fe": 3.79}, "lowest_mixture_of_other_formulas": [{"formula": "CaTiO3", "space_group": "Pnma", "share_of_atoms": 0.5, "formation_energy_eV_per_atom": -3.455, "structure_is_from": "the Materials Project"}, {"formula": "FeTiO3", "space_group": "P-1", "share_of_atoms": 0.5, "formation_energy_eV_per_atom": -2.592, "structure_is_from": "the Materials Project"}], "energy_above_that_mixture_meV_per_atom": 11}, "notes_on_the_results": {"notes": ["A learned potential took the relaxation's first steps, and DFT finished it. Its relaxation looked for no distortion of lower symmetry, except any that an order of spins or orbitals brings. A separate calculation of its harmonic phonons, in the same method, gave an imaginary mode. That may mean that the crystal would distort at 0 K, but in a metal or a magnet it can also be only an error of that calculation. These values are for the structure as given.", "The lowest orders that were compared lie within 1 meV per magnetic atom of each other, so in this method the crystal would order only below about 10 K, if at all, unless other pairs of spins couple more strongly.", "Through its 10 O, Ca shares faces with 4 Ti, edges with 2 Ca, 4 Fe and 4 Ti, and corners with 4 Ca and 2 Fe. Through its 4 O, Fe1 shares edges with 4 Ca, and corners with 8 Ti. Through its 8 O, Fe2 shares edges with 4 Ca and 8 Ti, and corners with 4 Ca. Through its 6 O, Ti shares faces with 2 Ca, edges with 2 Ca and 2 Fe, and corners with 2 Fe and 6 Ti (Ti–O–Ti 143 to 150°).", "The relaxed crystal is itself among the listed phases, one from the Materials Project, and the Materials Project or the COD lists a sample in its space group.", "The magnetic order is undecided, since the lowest states are too close to rank with confidence.", "The gap depends on the order: in r²SCAN+U and on the same k-points, another state, with opposed spins and no net moment, has a gap that is 0.10 eV wider.", "Occupations of the d shells' natural orbitals, out of 1 for each spin, with U = 2.5 eV on Fe and 1.4 eV on Ti: Fe1, majority 1.00 × 3, 0.98 × 2 and minority 0.95, 0.17, 0.05, 0.03 × 2; Fe2, majority 1.00, 0.99 × 4 and minority 0.97, 0.09 × 2, 0.06, 0.05; Ti, majority 0.30, 0.29, 0.19, 0.17 × 2 and minority 0.30, 0.29, 0.18, 0.16, 0.15.", "The electrons with a U may settle in several states, and this is the lowest that a search found in this cell.", "The band gap runs from the top of the valence bands at Γ in the minority spin to the bottom of the conduction bands at Γ in the other. The least direct gap within one spin lies at Γ."]}, "run_times": {"relaxation_and_ground_state": ["The learned potential PET-OMat, first guess at the structure, which DFT may not use (40 atoms): 9 s on 4 vCPUs (Intel Xeon).", "r²SCAN+U single point, 10 runs (40 atoms, spin-polarised): from 23 s (3×3×3 k-mesh) to 42 s (3×3×3 k-mesh, light settings) on 4 vCPUs (AMD EPYC), summing to 5.5 min.", "r²SCAN+U single point, 14 runs (spin-polarised): from 14 s (40 atoms, 36 k-points, light settings) to 94 s (80 atoms, 18 k-points, light settings) on 16 vCPUs, summing to 11 min.", "r²SCAN+U search for the lowest filling of the orbitals, 2 runs (40 atoms, 8 k-points, spin-polarised, light settings): 28 s to 8.6 min each on 4 vCPUs (AMD EPYC).", "r²SCAN+U relaxation (40 atoms, 3×3×3 k-mesh, spin-polarised, 5 steps): 24 s on 16 vCPUs (AMD EPYC).", "r²SCAN+U single point, 2 runs (40 atoms, 3×3×3 k-mesh): 25 s (light settings) and 1.9 min (spin-polarised) on 4 vCPUs (AMD EPYC).", "r²SCAN+U single point with band energies, 2 runs (40 atoms, 96 k-points, spin-polarised): 21 s (bands at 24 k-points) and 27 s (bands at 3 k-points) on 16 vCPUs (AMD EPYC).", "Together these used 4.4 vCPU-hours."]}}